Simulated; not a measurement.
{"formula": "Sr6P2NBr3", "space_group": "C2/m", "property": "band gap", "method": {"name": "HSE06, without phonons or spin–orbit coupling, but for the values that name the coupling", "program": "dft", "known_error": "In our tests on 150 semiconductors to which it gave 1 to 4 eV, HSE06 missed the measured gap by 0.3 eV on average, and was up to about 1 eV too narrow in ionic ones."}, "notes": ["HSE06's band edges were sought on its k-mesh, at points where the ground state's bands lie at or near their edges, and where its own levels pointed to a narrower gap. So a place that symmetry doesn't fix is usually taken from those bands, and is only rough.", "Coordinates of k are in the reciprocal axes of the conventional cell."], "structure": {"cell": {"a": 7.399, "b": 12.815, "c": 7.732, "beta": 108.62}, "sites": [["Sr", "4i", 0.2379, 0, 0.8019], ["Sr", "8j", 0.2188, 0.1523, 0.1995], ["P", "4g", 0, 0.3331, 0], ["N", "2a", 0, 0, 0], ["Br", "2d", 0, 0.5, 0.5], ["Br", "4h", 0, 0.1672, 0.5]], "relaxed_in": "r²SCAN+rVV10", "starting_structure": "a calculated one from the Alexandria database"}, "values": {"band_gap_eV": 2.35, "gap_type": "indirect", "valence_top_at": "near k = (0.67, 0, −0.4)", "conduction_bottom_at": "zone-boundary point k = (0.5, 0.5, −0.5)", "least_direct_gap_eV": 2.42, "least_direct_gap_at": "zone-boundary point k = (0, 1, 0)", "band_gap_with_spin_orbit_eV": 2.35}, "ground_state": {"method": "r²SCAN+rVV10", "program": "dft", "energy_above_hull_meV_per_atom": 27, "band_gap_eV": 1.85, "magnetic_order": "none"}, "notes_on_the_results": {"notes": ["Spin–orbit coupling doesn't change the gap in r²SCAN on this structure, and so is taken not to change HSE06's."]}, "run_times": {"this_property": ["HSE06 single point with band energies (12 atoms, 3×3×3 k-mesh, bands at 7 k-points): 43 s on 16 vCPUs (Intel Xeon).", "r²SCAN single point, 2 runs (12 atoms): 8 s (3×3×3 k-mesh) and 29 s (5×5×5 k-mesh) on 4 vCPUs (Intel Xeon).", "r²SCAN single point with band energies (12 atoms, 3×3×3 k-mesh, bands at 78 k-points): 11 s on 16 vCPUs (Intel Xeon).", "r²SCAN single point with band energies, 3 runs (12 atoms, 3×3×3 k-mesh): from 17 s (bands at 17 k-points) to 25 s (bands at 34 k-points) on 4 vCPUs (Intel Xeon), summing to 63 s.", "r²SCAN+SOC single point with band energies (12 atoms, 3×3×3 k-mesh, with a search for the band edges over many further k-points): 20 s on 16 vCPUs (Intel Xeon).", "Together these used 26 vCPU-minutes.", "Of these, the runs added for a study of the band edges with spin–orbit coupling (methods run: r²SCAN, r²SCAN+SOC) used 15 vCPU-minutes.", "A calculation may also rest on runs that weren't added for it."]}}